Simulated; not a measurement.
{"formula": "Cu2ZnGeSe2S2", "space_group": "Pmn2_1", "property": "orbital make-up of the electronic states", "method": {"name": "r²SCAN, with Löwdin's projections of the states", "program": "our DFT code", "known_error": "In our tests on 61 crystals, our DFT code and VASP agreed within 0.05 eV on a centre and 1 point on a share nine times in ten, but another choice of orbitals often changes a share by 10 to 60% of itself, and typically moves a centre by 0.1 eV, or by 0.3 for an early metal's d and 0.7 for a metal's p."}, "notes": ["Our DFT code projects the states on free atoms' orbitals, made orthogonal by Löwdin's method, and our own script averages over energy, so counts and shares are approximate.", "A shell's centre is the mean energy of the middle 80% of its filled states, over all its element's atoms, and its marks are the means around their 10% and 90% points. Its count includes its share of the bonds, so a formally empty shell has one too.", "In our tests against measurement (in arXiv:1505.05245 and arXiv:2007.11150), r²SCAN put the d states of Zn and Cd 1.6 to 3.2 eV too high.", "Energies are from the valence-band top, and states are counted down to −12 eV, or −17 for Zn 3d, Ge 4s, Ge 4p, Se 4p and S 3p. A shell may have gaps between its marks, so its centre is a mean and needn't be a level. Weight in a distant band can pull a mark far out, and the centre too.", "The shares of the highest filled and the lowest empty state are means over any states that are degenerate with them. Those within 0.3 eV can differ, since a flatter band nearby can outweigh that state.", "The rest of the states lies in shells that aren't named, such as most elements' outer s, or in no orbital, as between the atoms. At the lowest empty state it is so large that the named shells are a poor description. Most metals' empty p shells aren't projected on, so their neighbours' counts and shares take in part of that weight.", "These states are calculated without spin–orbit coupling, which would split Se 4p.", "The remaining notes are on the crystal's structure and ground state.", "r²SCAN puts Cu's and Ag's filled d levels too high, so such a compound's gap is typically 0.6 to 1.1 eV too narrow, and can close."], "caution": "The crystal's structure or ground state is in some doubt; see the notes after the results.", "structure": {"cell": {"a": 7.672, "b": 6.645, "c": 6.308}, "sites": [["Cu", "4b", 0.2489, 0.1895, 0], ["Zn", "2a", 0, 0.354, 0.485], ["Ge", "2a", 0, 0.6616, 0.9888], ["Se", "4b", 0.2479, 0.8385, 0.1195], ["S", "2a", 0, 0.3432, 0.1127], ["S", "2a", 0, 0.6768, 0.6288]], "relaxed_in": "r²SCAN", "starting_structure": "a calculated one from the Materials Project"}, "values": {"filled_shells": {"Cu 3d": {"electrons_per_atom": 9.8, "centre_eV": -1.96, "lower_mark_eV": -3.8, "upper_mark_eV": -0.9}, "Zn 3d": {"electrons_per_atom": 10.0, "centre_eV": -7.49, "lower_mark_eV": -7.6, "upper_mark_eV": -6.8}, "Ge 4s": {"electrons_per_atom": 1.3, "centre_eV": -10.65, "lower_mark_eV": -15.3, "upper_mark_eV": -5.8}, "Ge 4p": {"electrons_per_atom": 2.2, "centre_eV": null, "lower_mark_eV": null, "upper_mark_eV": -2.5}, "Se 4p": {"electrons_per_atom": 4.7, "centre_eV": -3.78, "lower_mark_eV": -6.5, "upper_mark_eV": -1.0}, "S 3p": {"electrons_per_atom": 4.8, "centre_eV": -4.41, "lower_mark_eV": -7.0, "upper_mark_eV": -1.2}}, "shares_within_0.3_eV_of_the_valence_band_top_percent": {"Cu 3d": 48, "S 3p": 31, "Se 4p": 17, "Ge 4p": 1, "Zn 3d": 1, "the rest": 3}, "shares_within_0.3_eV_of_the_conduction_band_bottom_percent": {"Ge 4s": 22, "Se 4p": 20, "S 3p": 16, "Cu 3d": 4, "Ge 4p": 1, "the rest": 37}, "shares_of_the_highest_filled_state_percent": {"Cu 3d": 47, "S 3p": 34, "Se 4p": 17, "Zn 3d": 1, "the rest": 2}, "shares_of_the_lowest_empty_state_percent": {"Ge 4s": 21, "Se 4p": 15, "S 3p": 11, "Cu 3d": 2, "Ge 4p": 1, "the rest": 49}}, "ground_state": {"method": "r²SCAN", "program": "our DFT code", "energy_above_hull_meV_per_atom": 7, "magnetic_order": "none"}, "notes_on_the_results": {"notes": ["Part of Ge 4p lies far down, among the s bands, which pull its lower mark down to −14.2 eV, and can pull its centre too, which comes out at −6.93 eV, so neither is given as a value.", "The remaining notes are on the crystal's structure and ground state.", "Learned potentials relaxed some other structures of this formula and put them higher, and DFT didn't calculate them, so one may still be lower."]}, "run_times": {"this_property": ["Our DFT code, r²SCAN single point with density of states (16 atoms, 100 k-points, 648-point k-mesh for the density of states): 37 s on 16 vCPUs (AMD EPYC)."]}}